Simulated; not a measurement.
{"formula": "KIn4Br5", "space_group": "I4/m", "property": "relaxed structure and formation energy", "method": {"name": "r²SCAN+rVV10", "program": "dft"}, "notes": ["A learned potential took the relaxation's first steps, and DFT finished it. No distortion of lower symmetry was looked for, except any that an order of spins or orbitals brings, so the crystal may be unstable against one.", "The hull is built from a list of measured and predicted phases of these elements, in the same method. Most of those were relaxed by a learned potential and then loosely by DFT, which in a few left the potential's cell as it was.", "A label such as Br1 counts that element's sites, in the structure's order.", "The formation energy is relative to bcc K, fcc In and solid Br₂.", "Our list of phases has no other structure of this formula, so none was compared.", "The gap of a halide in r²SCAN+rVV10 is typically 25 to 35% too narrow, by our tests."], "values": {"formation_energy_eV_per_atom": -0.928, "energy_above_hull_meV_per_atom": 61, "cohesive_energy_eV_per_atom": 2.82, "band_gap_eV": 1.8, "gap_is_direct": true, "least_direct_gap_eV": 1.8, "density_g_per_cm3": 4.24, "volume_Å3_per_atom": 35.14, "magnetic_order": "none", "dimensions_of_bonding": 3, "is_polar": false, "nearest_neighbours_Å": {"In–Br": 3.19, "K–Br": 3.21}, "neighbours": {"K": "6 Br (4 at 3.21 and 2 at 3.26 Å) [KBr₆ octahedron]", "In": "6 Br at 3.19 to 3.36 Å [InBr₆ octahedron]", "Br1": "2 K at 3.26 Å and 4 In at 3.30 Å", "Br2": "5 In (1 at 3.19, 2 at 3.27 and 2 at 3.36 Å) and 1 K at 3.21 Å"}, "lowest_mixture_of_other_formulas": [{"formula": "InBr", "space_group": "Cmcm", "share_of_atoms": 0.8, "formation_energy_eV_per_atom": -0.741, "structure_is_from": "the Materials Project"}, {"formula": "KBr", "space_group": "Fm-3m", "share_of_atoms": 0.2, "formation_energy_eV_per_atom": -1.979, "structure_is_from": "the Materials Project"}], "energy_above_that_mixture_meV_per_atom": 61}, "structure": {"cell": {"a": 10.375, "c": 6.529}, "sites": [["K", "2a", 0, 0, 0], ["In", "8h", 0.1984, 0.3992, 0], ["Br", "2b", 0, 0, 0.5], ["Br", "8h", 0.1062, 0.7095, 0]], "relaxed_in": "r²SCAN+rVV10", "before_relaxation": {"source": "a calculated one from the Alexandria database", "space_group": "I4/m", "cell": {"a": 10.572, "c": 6.669}, "sites": [["K", "2a", 0, 0, 0], ["In", "8h", 0.2005, 0.3977, 0], ["Br", "2b", 0, 0, 0.5], ["Br", "8h", 0.1007, 0.7026, 0]]}}, "notes_on_the_results": {"notes": ["Through its 6 Br, In shares edges with 9 In, and corners with 5 In (In–Br–In 176 to 180°). That count leaves out K.", "The relaxed crystal is itself among the listed phases, one from Alexandria.", "No moments survive from a start with parallel spins.", "The band gap is direct, at the zone-boundary point k = (0.5, 0, 0.5). Here k is in the reciprocal axes of the conventional cell."], "on_the_method": {"known_error": "On compounds with a large volume per atom in our tests, it missed measured formation enthalpies by 0.06 eV per atom and volumes by 1.7% on average. Its competing phases and elements may have used any of our builds. Put on one zero, their energies agreed within 0.13 meV per atom in nine of ten, but about one magnetic run in fifty ended in another state."}}, "run_times": {"relaxation_and_ground_state": ["The learned potential PET-MAD, first guess at the structure, which DFT may not use (10 atoms): 13 s on 4 vCPUs (Intel Xeon).", "r²SCAN+rVV10 single point (10 atoms, 32 k-points, spin-polarised): 17 s on 4 vCPUs (Intel Xeon).", "r²SCAN+rVV10 relaxation (10 atoms, 32 k-points, 7 steps): 22 s on 4 vCPUs (Intel Xeon).", "r²SCAN+rVV10 relaxation (10 atoms, 108 k-points, 3 steps): 24 s on 16 vCPUs (Intel Xeon).", "r²SCAN+rVV10 single point with band energies, 2 runs (10 atoms, 32 k-points, bands at 38 k-points): 4 to 15 s each on 16 vCPUs.", "Together these used 15 vCPU-minutes."]}}